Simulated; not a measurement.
{"formula": "Rb2NdTbS4", "space_group": "P2/m", "property": "refractive index and optical absorption", "method": {"name": "r²SCAN+rVV10 by independent particles, moved to HSE06's gap, without excitons, local fields, phonons or spin–orbit coupling", "program": "our DFT code", "known_error": "We have no test with 4f electrons held in the core, and in our tests on 54 other crystals with direct gaps over 1.2 eV, it missed the refractive index measured below the gap by 3% on average."}, "notes": ["The 4f electrons of Nd and Tb are held in the core, so every transition from or to them is missing, and the real crystal can absorb light below these onsets.", "The onsets share the error of HSE06's gap. In our tests on six semiconductors with 4f electrons in the core, HSE06's gap was narrower than the measured one, mostly an edge of absorption, by 0.35 eV on average and by up to 0.6.", "The remaining notes are on the crystal's structure and ground state.", "Nd and Tb are calculated as trivalent, with their 4f electrons held in the core, so those moments and levels are left out. Their PAW files are pslibrary's, regenerated with an added f projector that was set by agreement with VASP.", "The gap in r²SCAN+rVV10 is usually too narrow, but the 4f levels that are left out, above all Pr's and Tb's, can really lie inside a wide gap, and make the real one narrower still."], "values": {"refractive_index_at_long_wavelengths": 2.16, "electronic_permittivity": 4.67, "refractive_index_at_589_nm": 2.27, "refractive_index_at_589_nm_by_polarisation": {"perpendicular to the ab plane": 2.18, "along b": 2.31, "along a": 2.31}, "birefringence_at_long_wavelengths": 0.1, "birefringence_at_589_nm": 0.128, "abbe_number": 14, "onset_of_direct_absorption_at_1_per_μm_eV": 3.6, "onset_above_band_gap_eV": 0.48, "onset_of_direct_absorption_at_10_per_μm_eV": 3.75, "direct_absorption_at_589_nm_per_μm": 0, "efficiency_of_an_ideal_solar_cell_0.5_μm_thick_by_direct_absorption_percent": 0.9}, "structure": {"cell": {"a": 7.149, "b": 4.126, "c": 7.986, "beta": 107.34}, "sites": [["Rb", "1a", 0, 0, 0], ["Rb", "1e", 0.5, 0.5, 0], ["Nd", "1f", 0, 0.5, 0.5], ["Tb", "1g", 0.5, 0, 0.5], ["S", "2m", 0.2399, 0, 0.6987], ["S", "2n", 0.2748, 0.5, 0.3042]], "relaxed_in": "r²SCAN+rVV10", "starting_structure": "a calculated one from the Alexandria database"}, "ground_state": {"method": "r²SCAN+rVV10", "program": "our DFT code", "energy_above_hull_meV_per_atom": 4, "magnetic_order_without_4f_moments": "none"}, "notes_on_the_results": {"notes": ["Every transition is moved up by 0.60 eV, which makes the least direct gap 3.13 eV, as in HSE06. That is also its band gap, to within 0.02 eV.", "The transition across r²SCAN+rVV10's least direct gap, at Γ, is weak: its Kane energy 2|p|²/m is 0.03 eV, as a mean over polarisations. That is summed over the 2 transitions within about 0.03 eV of the lowest. The first transition at that point whose mean Kane energy is 1 eV or more lies 0.56 eV higher.", "Direct absorption that is under 1 per μm, but can still matter in a thick piece, begins at the least direct gap of 3.13 eV.", "The polarisations' onsets lie close together: their spread, from where one reaches 1 per μm to where all do, is 0.07 eV.", "Up to 10 eV, the mean ε₂, smoothed by 0.1 eV, has peaks of 6.1 at 4.5 eV and 7.6 at 7.1 eV.", "Sunlight (AM1.5G) offers 1.3 mA/cm² above the band gap of 3.12 eV, of which a film 500 nm thick on a mirror, with no reflection at its front, absorbs 0.4. With only the radiative loss of a perfect absorber with that gap, a film's efficiency would be 0.9%."]}, "run_times": {"this_property": ["Our DFT code, HSE06 single point with band energies (8 atoms, 50 k-points, bands at 5 k-points): 1.9 min on 16 vCPUs (Intel Xeon).", "Our DFT code, r²SCAN+rVV10 single point with independent-particle optics (8 atoms, 80 k-points, 83 bands, k·p interpolation between the k-points): 46 s on 4 vCPUs (Intel Xeon).", "Our DFT code, r²SCAN+rVV10 single point with independent-particle optics (8 atoms, 80 k-points, 1 k-point for the optics, 28 empty bands): 22 s on 4 vCPUs (Intel Xeon).", "Together these used 36 vCPU-minutes."]}}